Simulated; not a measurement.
{"formula": "ZnPdBr6", "space_group": "C2/m", "property": "effective masses", "method": {"name": "r²SCAN+rVV10 without spin–orbit coupling or phonons, as the bare bands' conductivity masses, averaged over each edge's carriers at 300 K", "program": "The DFT code and BoltzTraP2 26.3.1"}, "notes": ["A carrier's mass is the harmonic mean over directions.", "The distance to the next band is the least at one k-point, among the states within 0.1 eV of the edge.", "Coordinates of k are in the reciprocal axes of the conventional cell."], "caution": "Some of these results are doubtful; see the notes after them.", "values": {"electron_mass_mₑ": 0.38, "electron_masses_by_direction_mₑ": {"at 12° from the normal to the ab plane": 0.23, "along b": 0.3, "at 12° from a": 10}, "electron_density_of_states_mass_mₑ": 0.81, "effective_density_of_conduction_states_at_300_K_per_cm3": 1.8e+19, "conduction_bottom_at": "zone-boundary point k = (0, 1, 0.5)", "distance_to_the_next_conduction_band_eV": 0.23, "hole_mass_mₑ": 1.5, "hole_masses_by_direction_mₑ": {"along b": 1.0, "at 7° from [10−1]": 1.3, "at 20° from [101]": 4.5}, "hole_density_of_states_mass_mₑ": 1.8, "effective_density_of_valence_states_at_300_K_per_cm3": 6.3e+19, "valence_top_at": "Γ", "distance_to_the_next_valence_band_eV": 0.1}, "structure": {"cell": {"a": 7.905, "b": 10.412, "c": 6.398, "beta": 110.46}, "sites": [["Zn", "2a", 0, 0, 0], ["Pd", "2c", 0, 0, 0.5], ["Br", "4i", 0.2693, 0, 0.3856], ["Br", "8j", 0.1285, 0.1659, 0.7929]], "relaxed_in": "r²SCAN+rVV10", "starting_structure": "a calculated one from the Alexandria database"}, "ground_state": {"method": "r²SCAN+rVV10", "program": "dft", "energy_above_hull_meV_per_atom": 64, "magnetic_order": "none"}, "notes_on_the_results": {"notes": ["The gap of these bands, 0.54 eV, is well under HSE06's with spin–orbit coupling, 1.18, so a light band's mass is probably too light.", "The remaining notes are on the crystal's structure and ground state.", "In our tests on compounds of Rh, Ir, Pd, Pt or Au with oxygen or a halogen, so narrow a gap in r²SCAN+rVV10 was typically 45 to 65% narrower than HSE06's, which may itself be too wide."], "on_the_method": {"known_error": "These bands' gap is far from HSE06's, which our tests don't cover, and a light band's mass can then be off by a factor of two or more."}}, "run_times": {"this_property": ["r²SCAN+rVV10 single point with band energies, 5 runs (8 atoms, 96 k-points): from 6 s (bands at 72 k-points) to 15 s (bands at 320 k-points) on 16 vCPUs (Intel Xeon), summing to 51 s.", "r²SCAN+rVV10 single point with band energies (8 atoms, 96 k-points, bands at 9 k-points): 16 s on 4 vCPUs (Intel Xeon).", "BoltzTraP2, band interpolation and Boltzmann transport (8 atoms, 6 bands, 591 irreducible k-points): 32 s on 4 vCPUs (Intel Xeon).", "Together these used 17 vCPU-minutes."]}}